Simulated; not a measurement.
{"formula": "Ni4B3", "space_group": "Pnma", "property": "lattice thermal conductivity", "of": {"temperature_K": 300}, "method": {"name": "the phonons' Boltzmann equation with three-phonon, four-phonon and isotope scattering but none by electrons, and wave-like tunnelling between branches, on forces from r²SCAN", "program": "The DFT code, phono3py 4.13 and FourPhonon 1.3, with our own scripts for the force constants", "known_error": "In our test on six metals, against the lattice's part in published calculations that have the electrons' scattering, three came within 15% and three were about 2 to 4 times too high, and four carbides and nitrides that we checked for their high values were 4 to 9 times too high."}, "notes": ["The conductivity is a mean over directions, for the perfect lattice as it is at 0 K, whether or not that survives to this temperature.", "The force constants were fitted to the forces in 50 randomly displaced supercells, without the long-range forces of Born charges, which need a gap.", "In r²SCAN the crystal has no gap, or one of under 0.1 eV. Heat that electrons carry, which is most of a good metal's, is left out, and so is their scattering of phonons. In our test, InAs, InSb and black phosphorus, whose calculated gaps are under 0.1 eV, came within 13% of their measured conductivities. Cu, TiC and θ-TaN came within 15% of the lattice's part in published calculations that have that scattering, but W was 4 times as high. Al was about 2 to 3.5 times as high as published even without it. TiN, HfN, TaC and NbC, which were checked for their high values, were 4 to 9 times as high as published lattice parts.", "The strongest bonds set the cubic forces' share, which says little of a loosely held atom.", "The carriers' medians are weighted by the heat that each mode carries, and that of the free path needn't be the product of the other two. These medians follow whichever modes still carry the heat, so more scattering can raise them.", "Branches are counted from the lowest at each wavevector.", "The phonons' mesh has 195 wavevectors, and a listed mode's share of the heat is that of all its equivalent wavevectors together. The modes nearest Γ also stand for the longer waves that the mesh misses, so their shares, and those of the lowest frequencies, depend on the mesh.", "Tunnelling between branches is in the conductivity, and is left out of the shares of the heat and of the medians.", "An element's sites are numbered in the order in which the structure lists them.", "The heat capacity and the diffusivity too are the vibrations' alone.", "The supercells' electrons are smeared by 0.2 eV, which weakens any anomaly that comes from the Fermi surface.", "Wavevectors q are in the reciprocal axes of the conventional cell."], "values": {"conductivity_W_per_m_K": 8.2, "conductivity_by_axis_W_per_m_K": {"a": 6.9, "b": 9.7, "c": 8.1}, "isotopically_pure_conductivity_W_per_m_K": 8.5, "conductivity_in_100_nm_grains_W_per_m_K": 5.6, "conductivity_by_axis_within_one_100_nm_grain_W_per_m_K": {"a": 4.9, "b": 6.3, "c": 5.6}, "frequency_below_which_heat_is_carried_in_100_nm_grains_cm-1": {"50%": 97, "90%": 212}, "percent_of_heat_by_the_lowest_three_branches_in_100_nm_grains": 49, "lattice_thermal_diffusivity_mm2_per_s": 2.1, "isochoric_heat_capacity_MJ_per_m3_K": 3.91, "heat_carriers": {"median_free_path_nm": 34, "median_speed_km_per_s": 3.5, "median_lifetime_ps": 8.9, "percent_of_heat_capacity_that_carries_half_the_heat": 0.64}, "frequency_below_which_heat_is_carried_cm-1": {"50%": 84, "90%": 181}, "percent_of_heat_by_frequency_cm-1": {"0 to 50": 14, "50 to 75": 30, "75 to 100": 21, "100 to 125": 12, "125 to 150": 7, "150 to 175": 5, "175 to 200": 3, "200 to 225": 3, "225 to 250": 2, "over 250": 3}, "percent_of_heat_by_branch": {"1": 21, "2": 15, "3": 23, "4": 7, "5": 10, "6": 1, "7 to 84": 22}, "modes_that_carry_the_most_heat": [{"branch": 3, "at": "q = (0, 1/13, 0)", "equivalent_wavevectors": 2, "frequency_cm-1": 60, "speed_km_per_s": 6.6, "lifetime_ps": 60, "percent_of_heat": 9.9}, {"branch": 3, "at": "q = (0, 0, 1/5)", "equivalent_wavevectors": 2, "frequency_cm-1": 72, "speed_km_per_s": 6.5, "lifetime_ps": 22, "percent_of_heat": 4.6}, {"branch": 5, "at": "q = (1/3, 1/13, 0)", "equivalent_wavevectors": 4, "frequency_cm-1": 95, "speed_km_per_s": 6.8, "lifetime_ps": 9.2, "percent_of_heat": 3.1}, {"branch": 5, "at": "q = (1/3, 0, 1/5)", "equivalent_wavevectors": 4, "frequency_cm-1": 95, "speed_km_per_s": 5.9, "lifetime_ps": 11, "percent_of_heat": 3.1}, {"branch": 1, "at": "q = (1/3, 1/13, 1/5)", "equivalent_wavevectors": 8, "frequency_cm-1": 55, "speed_km_per_s": 3.5, "lifetime_ps": 16, "percent_of_heat": 2.7}, {"branch": 1, "at": "q = (1/3, 1/13, 0)", "equivalent_wavevectors": 4, "frequency_cm-1": 42, "speed_km_per_s": 3.1, "lifetime_ps": 36, "percent_of_heat": 2.6}, {"branch": 4, "at": "q = (1/3, 0, 0)", "equivalent_wavevectors": 2, "frequency_cm-1": 68, "speed_km_per_s": 5.4, "lifetime_ps": 18, "percent_of_heat": 2.5}, {"branch": 3, "at": "q = (0, 1/13, 1/5)", "equivalent_wavevectors": 4, "frequency_cm-1": 97, "speed_km_per_s": 5.9, "lifetime_ps": 8.9, "percent_of_heat": 2.3}], "heat_capacity_weighted_anharmonic_linewidth_percent_of_frequency": 1.5, "cubic_forces_at_classical_thermal_displacements_percent_of_harmonic": 17, "four_phonon_percent_of_heat_carrying_phonons_scattering": 6, "tunnelling_percent_of_conductivity": 6}, "structure": {"cell": {"a": 11.835, "b": 2.981, "c": 6.512}, "sites": [["Ni", "4c", 0.0503, 0.25, 0.251], ["Ni", "4c", 0.1231, 0.25, 0.6694], ["Ni", "4c", 0.2995, 0.25, 0.8817], ["Ni", "4c", 0.3515, 0.25, 0.4927], ["B", "4c", 0.0253, 0.25, 0.9371], ["B", "4c", 0.2426, 0.25, 0.185], ["B", "4c", 0.4604, 0.25, 0.9782]], "relaxed_in": "r²SCAN", "starting_structure": "a measured one from the Crystallography Open Database"}, "ground_state": {"method": "r²SCAN", "program": "dft", "energy_above_hull_meV_per_atom": 0, "magnetic_order": "none"}, "notes_on_the_results": {"notes": ["The conductivity would be 6% higher without four-phonon scattering, and unchanged in the relaxation-time approximation.", "Our own correction for the longest sound waves, which phono3py's mesh samples poorly, gives 17% of the conductivity.", "The grains' walls are taken to scatter every phonon. The conductivity in grains includes 0.47 W/(m K) of tunnelling, which was calculated again with the walls' scattering added to the modes' widths. The values by axis within one grain include tunnelling.", "Tunnelling isn't calculated again for the mean values without four-phonon scattering and with one isotope of each element, but is held at 0.46 W/(m K).", "By the fitted force constants, the lowest optical mode at Γ is 91 cm⁻¹, moving the atoms mostly along c, with 90% of its kinetic energy on Ni (34% on Ni4 and 33% on Ni1) and 10% on B; and the lowest mode of the waves that double the cell, at q = (1/2, 0, 0), is 51 cm⁻¹, moving the atoms mostly along c, with 89% of its kinetic energy on Ni (24% on Ni4 and 22% on Ni1) and 11% on B. A mode can be low because its atoms are heavy, so these shares needn't show which atom is held most loosely.", "A separate calculation of its harmonic spectrum, by frozen waves, found no imaginary mode at its own wavevectors."]}, "run_times": {"this_property": ["Drawing of randomly displaced supercells: 2 s on 4 vCPUs (AMD EPYC).", "r²SCAN single point, 54 runs: from 36 s (84 atoms, 24 k-points) to 2.7 min (140 atoms, 48 k-points) on 16 vCPUs (AMD EPYC), summing to 72 min.", "phono3py and FourPhonon, phonon Boltzmann transport with three-phonon scattering and randomly sampled four-phonon processes, after a fit of force constants to given forces (28 atoms, 195 three-phonon q-points): 6.2 min on 16 vCPUs (AMD EPYC).", "Together these used 21 vCPU-hours."]}}